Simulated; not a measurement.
{"formula": "Ba3MnS5", "space_group": "I4/mcm", "property": "altermagnetism and spin splitting", "method": {"name": "r²SCAN+rVV10", "program": "dft", "known_error": "Its classing of a given order agreed with a second analysis for all 137 antiferromagnets in our tests, so it is as sure as the calculated order and structure."}, "notes": ["The remaining notes are on the crystal's structure and ground state.", "Without a U, the gap in r²SCAN+rVV10 of a compound with moments on an open d shell can be several times too narrow.", "r²SCAN+rVV10 can choose the wrong magnetic order, or give one to a crystal that really has none."], "values": {"is_altermagnet": false, "largest_spin_moment_within_a_sphere_μB": 2.69}, "structure": {"cell": {"a": 8.316, "c": 13.889}, "sites": [["Ba", "4a", 0, 0, 0.25], ["Ba", "8h", 0.1626, 0.6626, 0], ["Mn", "4b", 0, 0.5, 0.25], ["S", "4c", 0, 0, 0], ["S", "16l", 0.1412, 0.6412, 0.3505]], "relaxed_in": "r²SCAN+rVV10", "starting_structure": "a calculated one from the Open Quantum Materials Database"}, "ground_state": {"method": "r²SCAN+rVV10", "program": "dft", "energy_above_hull_meV_per_atom": 51, "magnetic_order": "antiferromagnetic"}, "notes_on_the_results": {"notes": ["In the calculated order, spins are opposed in all of the Mn–Mn pairs at 5.88 Å and in all at 6.94 Å. The real crystal's pattern can be another.", "It isn't an altermagnet, since an inversion takes one spin's atoms to the other's, which makes the two spins' bands the same at every k-point. None of the orders that were searched is one."]}}